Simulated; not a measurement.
{"formula": "Li3Pu2TiS6", "space_group": "C2/m", "property": "electric field gradients and quadrupole couplings", "method": {"name": "r²SCAN", "program": "dft", "known_error": "In our tests on 74 crystals, none a known magnet or with a U, 83 quadrupole couplings lay typically 10% from the measured ones, but small ones can be far off, and in four salts with nearly degenerate d orbitals Fe's Mössbauer splittings were mostly 1.6 to 3 times too large."}, "notes": ["The gradients are for atoms at rest. Vzz is the tensor's principal value of largest size. A coupling is the size of eQVzz/h, for the isotope's tabulated quadrupole moment Q (Stone, IAEA, INDC(NDS)-0833, 2021). A site's number counts its element's sites in the structure's order.", "Spin–orbit coupling is left out, which can move the gradients at and beside Pu. In our tests it moved some heavy elements' by next to nothing, and Bi's in Bi₂Se₃ by over half.", "The remaining notes are on the crystal's structure and ground state.", "A partly filled 5f shell has several states in r²SCAN, and a calculation can end in one that is up to 0.1 eV per atom above the lowest, with another gap and another ranking of the magnetic orders.", "r²SCAN puts the filled 5f levels of plutonium too high and the empty ones too low, so the real gap may be much wider than r²SCAN's.", "r²SCAN can choose the wrong magnetic order, or give one to a crystal that really has none."], "caution": "The crystal's structure or ground state is in some doubt; see the notes after the results.", "values": {"sites": {"Li1": {"Vzz_1e21_V_per_m2": 0.057, "asymmetry": 0.62, "isotope": "7Li", "quadrupole_coupling_size_MHz": 0.055, "highest_NQR_line_MHz": 0.029}, "Li2": {"Vzz_1e21_V_per_m2": -0.064, "asymmetry": 0.51, "isotope": "7Li", "quadrupole_coupling_size_MHz": 0.062, "highest_NQR_line_MHz": 0.032}, "Pu": {"Vzz_1e21_V_per_m2": null}, "Ti": {"Vzz_1e21_V_per_m2": 4.76, "asymmetry": 0.31, "Vzz_axis": "towards a neighbouring S", "isotope": "49Ti", "quadrupole_coupling_size_MHz": 28.4, "highest_NQR_line_MHz": 6.03}, "S1": {"Vzz_1e21_V_per_m2": 2.96, "asymmetry": 0.46, "isotope": "33S", "quadrupole_coupling_size_MHz": 4.96, "highest_NQR_line_MHz": 2.57}, "S2": {"Vzz_1e21_V_per_m2": 3.19, "asymmetry": 0.54, "isotope": "33S", "quadrupole_coupling_size_MHz": 5.35, "highest_NQR_line_MHz": 2.8}}}, "structure": {"cell": {"a": 6.654, "b": 11.736, "c": 6.498, "beta": 109.24}, "sites": [["Li", "2a", 0, 0, 0], ["Li", "4g", 0, 0.3534, 0], ["Pu", "4h", 0, 0.1674, 0.5], ["Ti", "2d", 0, 0.5, 0.5], ["S", "4i", 0.2646, 0, 0.7423], ["S", "8j", 0.2301, 0.3475, 0.7454]], "relaxed_in": "r²SCAN", "starting_structure": "a calculated one from the Alexandria database"}, "ground_state": {"method": "r²SCAN", "program": "dft", "energy_above_hull_meV_per_atom": 38, "magnetic_order": "ferromagnetic", "kind_of_order_is_decided_in_this_method": false}, "notes_on_the_results": {"notes": ["In 10²¹ V/m², Vzz comes out as −13.7 (asymmetry 0.78) at Pu. That isn't given as a value, since the f shell may be partly filled, and this calculation can't be relied on for which of its orbitals are filled.", "The gradients are those of the magnetic state, whose order, uneven filling of the orbitals or slight distortion can give a site a gradient or an asymmetry that the structure's symmetry forbids. Where it makes a site's atoms differ, the largest is given. Vzz runs from −13.7 to −11.5 at Pu, from +2.55 to +2.96 at S1 and from +1.74 to +3.19 at S2. An NQR line leaves out the hyperfine field of that order, which would split it.", "The remaining notes are on the crystal's structure and ground state.", "The ground state's moments on plutonium are the spins alone, without the orbital moments that spin–orbit coupling brings. The real moments on plutonium, and their order, may be quite different, or they may vanish.", "The magnetic order is undecided, since an order that lay near or below parallel spins in rougher runs has no final run on this structure.", "A distortion to a lower symmetry strains the crystal by up to 1.2% and shifts atoms by up to 0.07 Å, which is averaged out in the structure that is given.", "A further run with spin–orbit coupling ended with markedly other moments than the ground state's, which may or may not be the coupling's doing."]}, "run_times": {"this_property": ["r²SCAN single point with electric field gradients, with its SCF unconverged, 2 runs (48 atoms, 128 k-points, spin-polarised): 52 min to 1.8 h each on 16 vCPUs (Intel Xeon).", "r²SCAN single point with electric field gradients (48 atoms, 128 k-points, spin-polarised): 99 min on 32 vCPUs (Intel Xeon).", "Together these used 96 vCPU-hours."]}}